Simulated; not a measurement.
{"molecule": "V(NEtMe)3", "what": "How tris(ethylmethylamido)vanadium ionises, takes up an electron and breaks into ions, in the gas", "formula": "C9H24N3V", "ligands": {"NEtMe": "ethylmethylamido"}, "about": "Each species is calculated as one molecule in vacuum, in its lowest form found. Molecules are chosen to fill series, and some have never been made.", "series": ["The ions of M(NEtMe)3, in the gas", "The ions of VX3, in the gas", "The ions of V(NEtMe)ₙ, in the gas", "Ions by the loss of NEtMe from M(NEtMe)3, in the gas", "Ions by the loss of X from VX3, in the gas", "Ions by the loss of NEtMe from V(NEtMe)ₙ, in the gas"], "method": {"program": "PySCF 2.15.1, with density fitting. Our own code converges most of its orbitals, by direct minimisation, moves the atoms, and does some of its sums in a faster order.", "structures": "Relaxed in ωB97X-D3(BJ) and def2-TZVP (def2-SVP on C and H past 12 atoms), with core potentials beyond Kr, and with diffuse s and p functions for an anion. Differences of its forces gave the harmonic vibrations. Hirshfeld's charges and spins rest on spherical, spin-restricted Hartree–Fock atoms in their ground configurations, with fractional fillings.", "search": "A neutral's shapes, conformers and spins were searched with the learned potential OrbMol-v2, and then with DFT. Each ion was relaxed in its likely spins, first in def2-SVP, from the neutral's structure, from forms that the potential proposed and, with up to 8 atoms, from stretched and bent ones. It's the lowest form that any start reached, even if its bonds changed. Other isomers weren't searched for, and may lie lower.", "energies": "Differences of single points on those structures, with all electrons and scalar relativity (X2C), in x2c-TZVPPall with diffuse s, p and d functions (on H, x2c-TZVPall with a diffuse s). Each electronic state is the lowest found in ωB97X-D3(BJ), and the other methods start from it. Open shells are unrestricted, and so is a singlet where that was found to lower it. The main method is ωB97M-V, whose VV10 term is added after convergence, and B2GP-PLYP is a double hybrid. Each species has the spin that is lowest in ωB97M-V, unless all three other functionals put another lower. PBE0, and r²SCAN more so, tend to spread a hole or an extra electron too widely, which makes such ions too stable. An anion counts only if it holds its electron, in ωB97M-V and at its own structure, since the energy of one that doesn't depends on the basis.", "shared_terms": "Every method's value includes the same spin–orbit shift, from two-component X2C with Boettger's screening, in a split-valence basis, with 30% exact and 70% non-collinear Slater exchange, whose spin part is scaled where a transition metal's spin would otherwise change. In tests that scaling itself lowered a state by up to 0.14 eV (2% of an ionisation energy), and which states had it isn't recorded. The shift can also miss much of a degenerate level's lowering, which matters most in small radicals of heavy metals. Adiabatic values and thresholds are for 0 K, with the same unscaled zero-point energies. Vertical ones have none. An affinity is positive where the anion lies below the neutral.", "neutrals_whose_search_was_refined_in_PBE0-D3(BJ)_in_dft": ["V(NEtMe)3", "NEtMe"]}, "checks_against_measurements": ["On 24 measured vertical ionisation energies of transition metals' compounds (d⁰ and d¹⁰ halides and oxides, metallocenes and two carbonyls), ωB97M-V is off by a mean of 0.22 eV (2.3%), which passes the limit of 5% that was set beforehand, as do its trends. It had no case like this one, so this counts as unchecked.", "On 23 measured adiabatic ionisation energies of transition metals' compounds (small oxides, carbonyls, Cp compounds and three monofluorides), ωB97M-V is off by a mean of 0.22 eV (2.9%), which passes the limit of 5% that was set beforehand, as do its trends. It had no case like this one, so this counts as unchecked.", "On 36 measured adiabatic electron affinities of transition metals' compounds (mostly oxides and carbonyls, with only two halides), ωB97M-V is off by a mean of 0.20 eV (9.8%), which passes the limit of 12% that was set beforehand, as do its trends. It had no case like this one, so this counts as unchecked.", "On 14 measured vertical detachment energies (two thirds of them of metal halides' closed-shell anions), ωB97M-V is off by a mean of 0.13 eV (2.7%), but that is too few to judge. It gave no value for 1 more. Its mean signed error is -2.0%, and its largest is 0.22 eV. Its differences between related molecules are 17% off, and 5 of the 5 that are clearly not zero have the right sign. The other methods' mean errors are PBE0-D3(BJ) 11.1% on 14, r²SCAN-D4 15.0% on 14, B2GP-PLYP-D3(BJ) 5.4% on 14, CCSD(T) 1.2% on 14.", "On 16 measured thresholds of dissociative ionisation (of halomethanes, three hydrides and three carbonyls), ωB97M-V is off by a mean of 0.25 eV (2.1%), which passes the limit of 3% that was set beforehand, as do its trends. It had no case like this one, so this counts as unchecked.", "Vertical affinities and the other thresholds have no check of their own."], "check_of_the_search": "120 of these molecules, of up to 25 atoms, were drawn at random and calculated again from other starts, with twice the search. Of 63 main-group ones, 59 kept their ionisation energies and adiabatic affinity within 0.05 eV (about 0.5% of an ionisation energy), and in 1 a value changed by over 0.2 eV or only one search found the ion. Of 57 with a transition metal, 54 kept their ionisation energies and adiabatic affinity within 0.05 eV (about 0.5% of an ionisation energy), and in none a value changed by over 0.2 eV or only one search found the ion.", "check_in_a_second_code": "Psi4 1.11 repeated ωB97M-V's single points for 56 small molecules drawn at random, from its own first guess and with no search for the electronic state. Of 99 adiabatic ionisation energies and affinities, 88 agree within 0.02 eV (about 0.2% of an ionisation energy, or 1% of an affinity), and 9 differ by over 0.1 eV. In 8 of those Psi4's total energies are the higher, as they would be if it stopped in a higher state. The median difference is 0.3 meV. ", "doubts": ["Some of these results are doubtful; see the notes after them."], "ionisation": {"vertical_ionisation_energy": {"eV": {"ωB97M-V": 6.54, "PBE0-D3(BJ)": 6.34, "r²SCAN-D4": 6.08, "B2GP-PLYP-D3(BJ)": 6.76}, "agreement": "They agree on its sign, and span 0.68 eV (10% of ωB97M-V's).", "of_which_eV": {"spin–orbit": 0.0}}, "adiabatic_ionisation_energy": {"the_ion_is": "rearranged", "eV": {"ωB97M-V": 5.83, "PBE0-D3(BJ)": 5.66, "r²SCAN-D4": 5.38, "B2GP-PLYP-D3(BJ)": 5.36}, "agreement": "They agree on its sign, and span 0.47 eV (8% of ωB97M-V's).", "of_which_eV": {"zero-point": 0.07, "spin–orbit": 0.0}}, "the_ion's_relaxation_from_the_neutral's_structure_in_ωB97M-V_eV": -0.78, "the_orbital_that_is_emptied_in_ωB97M-V": {"percent_on": {"V 3d": 82, "V 4s": 10}, "rms_radius_Å": 1.2, "without_that_electron_it_is_a": "doublet"}, "notes": ["V(NEtMe)3⁺ has 1 new V–C contact at a bonding distance (2.44 Å).", "A spectrum is unlikely to show the adiabatic value, since that form is so unlike the neutral, and a barrier may lie between them.", "In the search's def2-SVP, the lowest form with the neutral's bonds is a quartet 0.9 eV higher, which may not be a minimum."]}, "attachment": {"adiabatic_electron_affinity": {"eV": {"ωB97M-V": 0.72, "PBE0-D3(BJ)": 0.65, "r²SCAN-D4": 0.47, "B2GP-PLYP-D3(BJ)": 0.54}, "agreement": "They agree on its sign, and span 0.25 eV (35% of ωB97M-V's).", "of_which_eV": {"zero-point": 0.16, "spin–orbit": 0.0}}, "anion's_vertical_detachment_energy": {"eV": {"ωB97M-V": 1.17, "PBE0-D3(BJ)": 1.14, "r²SCAN-D4": 1.05, "B2GP-PLYP-D3(BJ)": 1.02}, "agreement": "They agree on its sign, and span 0.15 eV (13% of ωB97M-V's).", "of_which_eV": {"spin–orbit": 0.0}}, "the_extra_electron's_orbital_in_the_relaxed_anion_in_ωB97M-V": {"percent_on": {"V 3d": 79, "V 4s": 17}, "rms_radius_Å": 1.4, "without_that_electron_it_is_a": "triplet"}, "notes": ["At the neutral's structure, V(NEtMe)3⁻ isn't bound in these calculations, so no vertical affinity is given."]}, "breaking": {"a_threshold_is": "The least energy that an electron has to bring, for two parts at rest in their lowest forms. An ion can appear later than that, since no barrier or rate of breaking is calculated, and attachment happens only at the molecule's resonances, which aren't calculated either. A negative threshold means that the step gives out energy. To break a bond into neutrals or an ion pair, an electron usually has to excite the molecule first, which can take several eV more than the energy given. Only the breaks that are listed were calculated, and another, such as one within a ligand or the loss of H2 or HX, may need less.", "breaks": [{"parts": [{"species": "V(NEtMe)2", "name": "bis(ethylmethylamido)vanadium", "spins": {"V(NEtMe)2": "quartet", "V(NEtMe)2⁺": "triplet", "V(NEtMe)2⁻": "quintet"}, "in_ωB97M-V_eV": {"adiabatic ionisation energy": 5.78, "adiabatic electron affinity": 0.22}, "notes": ["V(NEtMe)2 has 2 further V–C contacts at a bonding distance (2.55 Å)."]}, {"species": "NEtMe", "name": "ethylmethylaminyl radical", "spins": {"NEtMe": "doublet", "NEtMe⁺": "singlet", "NEtMe⁻": "singlet"}, "in_ωB97M-V_eV": {"adiabatic ionisation energy, to NEtMe⁺ (rearranged)": 5.19, "adiabatic electron affinity": 0.57}, "notes": ["NEtMe⁺ has 1 stretched or broken C–H bond (1.97 Å) and 1 new N–H contact at a bonding distance (1.02 Å).", "In the search's def2-SVP, the lowest form with the neutral's bonds is a triplet 3.6 eV higher, which may not be a minimum."]}], "thresholds": [{"bond dissociation energy at 0 K": "V(NEtMe)3 → V(NEtMe)2 + NEtMe", "eV": {"ωB97M-V": 2.99, "PBE0-D3(BJ)": 3.0, "r²SCAN-D4": 3.13, "B2GP-PLYP-D3(BJ)": 3.2}, "agreement": "They agree on its sign, and span 0.21 eV (7% of ωB97M-V's).", "of_which_eV": {"zero-point": -0.17, "spin–orbit": 0.0}}, {"dissociative ionisation": "e⁻ + V(NEtMe)3 → V(NEtMe)2⁺ + NEtMe + 2 e⁻", "eV": {"ωB97M-V": 8.77, "PBE0-D3(BJ)": 8.64, "r²SCAN-D4": 8.58, "B2GP-PLYP-D3(BJ)": 8.73}, "agreement": "They agree on its sign, and span 0.19 eV (2% of ωB97M-V's).", "of_which_eV": {"zero-point": -0.09, "spin–orbit": 0.0}, "dissociation_energy_of_V(NEtMe)3⁺_into_these_in_ωB97M-V_eV": 2.93}, {"dissociative ionisation": "e⁻ + V(NEtMe)3 → V(NEtMe)2 + NEtMe⁺ (rearranged) + 2 e⁻", "eV": {"ωB97M-V": 8.18, "PBE0-D3(BJ)": 8.28, "r²SCAN-D4": 8.49, "B2GP-PLYP-D3(BJ)": 8.37}, "agreement": "They agree on its sign, and span 0.31 eV (4% of ωB97M-V's).", "of_which_eV": {"zero-point": -0.04, "spin–orbit": 0.0}, "dissociation_energy_of_V(NEtMe)3⁺_into_these_in_ωB97M-V_eV": 2.35}, {"dissociative attachment": "e⁻ + V(NEtMe)3 → V(NEtMe)2⁻ + NEtMe", "eV": {"ωB97M-V": 2.77, "PBE0-D3(BJ)": 2.62, "r²SCAN-D4": 2.71, "B2GP-PLYP-D3(BJ)": 2.97}, "agreement": "They agree on its sign, and span 0.35 eV (13% of ωB97M-V's).", "of_which_eV": {"zero-point": -0.23, "spin–orbit": 0.0}, "dissociation_energy_of_V(NEtMe)3⁻_into_these_in_ωB97M-V_eV": 3.49}, {"dissociative attachment": "e⁻ + V(NEtMe)3 → V(NEtMe)2 + NEtMe⁻", "eV": {"ωB97M-V": 2.42, "PBE0-D3(BJ)": 2.51, "r²SCAN-D4": 2.62, "B2GP-PLYP-D3(BJ)": 2.63}, "agreement": "They agree on its sign, and span 0.21 eV (9% of ωB97M-V's).", "of_which_eV": {"zero-point": -0.25, "spin–orbit": 0.0}, "dissociation_energy_of_V(NEtMe)3⁻_into_these_in_ωB97M-V_eV": 3.14}, {"ion pair": "e⁻ + V(NEtMe)3 → V(NEtMe)2⁻ + NEtMe⁺ (rearranged) + e⁻", "eV": {"ωB97M-V": 7.96, "PBE0-D3(BJ)": 7.9, "r²SCAN-D4": 8.08, "B2GP-PLYP-D3(BJ)": 8.14}, "agreement": "They agree on its sign, and span 0.24 eV (3% of ωB97M-V's).", "of_which_eV": {"zero-point": -0.1, "spin–orbit": 0.0}}]}], "notes": ["In ωB97M-V the lowest dissociative ionisation here is e⁻ + V(NEtMe)3 → V(NEtMe)2 + NEtMe⁺ (rearranged) + 2 e⁻, at 8.18 eV. It's the lowest in the other methods too.", "Of the thresholds given, the lowest whose ion keeps its own bonds is e⁻ + V(NEtMe)3 → V(NEtMe)2⁺ + NEtMe + 2 e⁻, at 8.77 eV.", "In ωB97M-V the lowest dissociative attachment here is e⁻ + V(NEtMe)3 → V(NEtMe)2 + NEtMe⁻, at 2.42 eV. It's the lowest in the other methods too."]}, "structures": [{"species": "V(NEtMe)3", "spin": "triplet", "⟨S²⟩_in_ωB97M-V": 2.02, "spins_relaxed": ["singlet", "triplet"], "electronic_energies_of_other_low_spins_over_this_one_eV": {"singlet": {"ωB97M-V": 0.46, "PBE0-D3(BJ)": 0.45, "r²SCAN-D4": 0.44, "B2GP-PLYP-D3(BJ)": 0.45, "note": "This is a mixture of spins (⟨S²⟩ is 1.00 in ωB97M-V), so the pure singlet's gap may differ much. It's probably about twice as large."}}, "in_ωB97X-D3(BJ)": {"parts": [{"part": "V", "count": 1, "Hirshfeld_charge_e": 0.38, "Hirshfeld_spin": 1.94}, {"part": "NEtMe", "count": 1, "distances_Å": {"V–N": 1.874}, "Hirshfeld_charge_e": -0.14, "Hirshfeld_spin": 0.04}, {"part": "NEtMe", "count": 1, "distances_Å": {"V–N": 1.882}, "Hirshfeld_charge_e": -0.13, "Hirshfeld_spin": -0.01}, {"part": "NEtMe", "count": 1, "distances_Å": {"V–N": 1.881}, "Hirshfeld_charge_e": -0.11, "Hirshfeld_spin": 0.03}], "angles_degrees": {"N–V–N": [114, 118, 119]}, "zero_point_energy_eV": 9.042, "atoms_Å": "V 0.000 0.000 0.000; C -0.778 3.050 0.300; C 0.643 2.810 0.793; N 1.034 1.425 0.643; C 2.391 1.168 1.071; H -1.495 2.422 0.852; H -1.070 4.103 0.432; H -0.864 2.801 -0.770; H 0.722 3.114 1.859; H 1.344 3.469 0.239; H 2.538 1.411 2.143; H 2.645 0.099 0.952; H 3.138 1.752 0.495; C -0.431 0.112 3.253; C -1.573 -0.580 2.520; N -1.379 -0.683 1.083; C -2.466 -1.428 0.467; H -0.615 0.101 4.338; H 0.526 -0.402 3.065; H -0.317 1.156 2.928; H -2.520 -0.041 2.728; H -1.708 -1.597 2.941; H -2.298 -1.537 -0.614; H -2.554 -2.444 0.899; H -3.441 -0.921 0.616; C 1.961 -0.781 -2.080; C 0.685 -0.360 -2.800; N -0.360 -0.052 -1.846; C -1.568 0.448 -2.461; H 2.750 -1.084 -2.785; H 1.770 -1.643 -1.415; H 2.361 0.052 -1.478; H 0.903 0.518 -3.444; H 0.357 -1.170 -3.484; H -2.314 0.699 -1.690; H -1.384 1.363 -3.060; H -2.026 -0.301 -3.138"}}, {"species": "V(NEtMe)3⁺", "spin": "doublet", "⟨S²⟩_in_ωB97M-V": 0.79, "spins_relaxed": ["doublet", "quartet"], "starts_relaxed": {"by the learned potential": 72, "by DFT": 6}, "in_ωB97X-D3(BJ)": {"parts": [{"part": "V", "count": 1, "Hirshfeld_charge_e": 0.47, "Hirshfeld_spin": 1.12}, {"part": "NEtMe", "count": 1, "distances_Å": {"V–N": 1.789}, "Hirshfeld_charge_e": 0.17, "Hirshfeld_spin": -0.05}, {"part": "NEtMe", "count": 1, "distances_Å": {"V–N": 1.817}, "Hirshfeld_charge_e": 0.1, "Hirshfeld_spin": -0.08}, {"part": "NEtMe", "count": 1, "distances_Å": {"V–N": 1.793}, "Hirshfeld_charge_e": 0.26, "Hirshfeld_spin": 0.01}], "angles_degrees": {"N–V–N": [107, 114, 120]}, "zero_point_energy_eV": 9.116, "atoms_Å": "V 0.000 0.000 0.000; C 0.607 3.271 -0.948; C 1.446 2.696 0.178; N 1.056 1.339 0.540; C 1.838 0.732 1.613; H -0.456 3.309 -0.669; H 0.937 4.296 -1.172; H 0.705 2.671 -1.865; H 1.357 3.326 1.082; H 2.516 2.689 -0.098; H 1.649 1.210 2.589; H 1.578 -0.344 1.728; H 2.917 0.776 1.390; C -0.633 -1.854 3.337; C -1.110 -0.592 2.623; N -1.182 -0.744 1.162; C -2.383 -1.455 0.725; H -0.608 -1.687 4.425; H -1.299 -2.709 3.148; H 0.382 -2.135 3.012; H -0.446 0.251 2.861; H -2.111 -0.300 2.986; H -2.391 -1.574 -0.366; H -2.428 -2.458 1.179; H -3.288 -0.901 1.026; C 0.757 -1.339 -1.898; C -0.366 -0.514 -2.539; N -0.901 0.363 -1.507; C -2.052 1.172 -1.845; H 1.236 -2.028 -2.604; H 0.381 -1.997 -1.082; H 1.586 -0.693 -1.529; H 0.034 0.071 -3.386; H -1.150 -1.184 -2.935; H -2.392 1.725 -0.958; H -1.807 1.899 -2.638; H -2.882 0.539 -2.204"}}, {"species": "V(NEtMe)3⁻", "spin": "quartet", "⟨S²⟩_in_ωB97M-V": 3.76, "spins_relaxed": ["doublet", "quartet"], "starts_relaxed": {"by the learned potential": 40, "by DFT": 4}, "in_ωB97X-D3(BJ)": {"parts": [{"part": "V", "count": 1, "Hirshfeld_charge_e": 0.24, "Hirshfeld_spin": 2.7}, {"part": "NEtMe", "count": 3, "distances_Å": {"V–N": 1.987}, "Hirshfeld_charge_e": -0.41, "Hirshfeld_spin": 0.1}], "angles_degrees": {"N–V–N": [118, 121]}, "zero_point_energy_eV": 8.877, "atoms_Å": "V 0.000 0.000 0.000; C -1.234 2.650 1.393; C 0.290 2.730 1.398; N 0.897 1.628 0.703; C 2.331 1.723 0.731; H -1.571 1.704 1.847; H -1.683 3.494 1.946; H -1.616 2.668 0.358; H 0.637 2.775 2.463; H 0.602 3.711 0.959; H 2.753 1.702 1.768; H 2.784 0.882 0.178; H 2.714 2.665 0.266; C 0.577 -1.238 2.921; C -0.875 -1.507 2.535; N -1.187 -1.027 1.217; C -2.557 -1.297 0.876; H 0.794 -1.593 3.944; H 1.261 -1.750 2.223; H 0.798 -0.160 2.860; H -1.538 -1.036 3.305; H -1.075 -2.605 2.626; H -2.777 -0.945 -0.146; H -2.806 -2.387 0.907; H -3.287 -0.799 1.562; C 1.203 -2.796 -1.083; C 0.860 -1.900 -2.270; N 0.341 -0.624 -1.859; C 0.052 0.206 -2.996; H 1.574 -3.781 -1.416; H 0.317 -2.943 -0.444; H 1.981 -2.326 -0.458; H 1.775 -1.781 -2.905; H 0.131 -2.442 -2.924; H -0.324 1.191 -2.669; H 0.950 0.397 -3.635; H -0.719 -0.233 -3.677"}}], "notes_on_the_results": {"doubts": ["In the reference determinant of B2GP-PLYP-D3(BJ), V(NEtMe)3⁺ is a mixture of spins (⟨S²⟩ is 1.00, against 0.75 for a pure doublet), which makes B2GP-PLYP-D3(BJ) less sure.", "In ωB97M-V, V(NEtMe)3⁺ at the neutral's structure is a mixture of spins (⟨S²⟩ is 0.96, against 0.75 for a pure doublet), and no energy is corrected for that."]}, "run_times": ["ωB97X-D3(BJ) relaxations of a neutral species, with its vibrations, and its single points in four functionals and with spin–orbit coupling, and its ions at that structure, its Hartree–Fock orbitals and its dipole in small fields, in PySCF (37 atoms): 9,119 s on 16 vCPUs (AMD EPYC).", "search over the ions' shapes, conformers and spins, with the learned potential OrbMol-v2, 3 runs (12 to 37 atoms): 121 to 713 s each on 4 vCPUs (AMD EPYC).", "ωB97X-D3(BJ) relaxations of a cation, with its vibrations, and its single points in four functionals and with spin–orbit coupling, in PySCF (37 atoms): 5,817 s on 16 vCPUs (Intel Xeon).", "ωB97X-D3(BJ) relaxations of an anion, with its vibrations, and its single points in four functionals and with spin–orbit coupling, in PySCF (37 atoms): 7,648 s on 16 vCPUs (Intel Xeon).", "search over shapes, conformers and spins, with the learned potential OrbMol-v2 (25 atoms): 135 s on 4 vCPUs (AMD EPYC).", "ωB97X-D3(BJ) relaxations of a neutral species, with its vibrations, and its single points in four functionals and with spin–orbit coupling, and its ions at that structure, its Hartree–Fock orbitals and its dipole in small fields, in PySCF (25 atoms): 5,364 s on 8 vCPUs (AMD EPYC).", "ωB97X-D3(BJ) relaxations of a cation, with its vibrations, and its single points in four functionals and with spin–orbit coupling, in PySCF (25 atoms): 3,051 s on 8 vCPUs (AMD EPYC).", "ωB97X-D3(BJ) relaxations of an anion, with its vibrations, and its single points in four functionals and with spin–orbit coupling, in PySCF (25 atoms): 5,614 s on 8 vCPUs (AMD EPYC).", "ωB97X-D3(BJ) relaxations of a neutral species, with its vibrations, and its single points in four functionals and with spin–orbit coupling, and its ions at that structure, its Hartree–Fock orbitals and its dipole in small fields, in PySCF (12 atoms): 809 s on 4 vCPUs (AMD EPYC).", "ωB97X-D3(BJ) relaxations of a cation, with its vibrations, and its single points in four functionals and with spin–orbit coupling, in PySCF (12 atoms): 528 s on 4 vCPUs (AMD EPYC).", "ωB97X-D3(BJ) relaxations of an anion, with its vibrations, and its single points in four functionals and with spin–orbit coupling, in PySCF (12 atoms): 595 s on 4 vCPUs (AMD EPYC)."]}